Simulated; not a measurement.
{"formula": "HgUBr6", "space_group": "P-1", "property": "magnetic ground state among collinear orders", "method": {"name": "r²SCAN+U (U = 1 eV on uranium)", "program": "dft", "known_error": "On oxides and halides of Ce and uranium we have tested it on only two measured magnets, which are too few to give its error."}, "notes": ["The moments are spins alone, and a site's is that within a sphere whose radius is about 0.4 of its atom's shortest bond.", "A label such as Br2 counts that element's sites, in the structure's order.", "The values with spin–orbit coupling rest on a further run, with no atom moved and the spins started along c. All the others leave it out. A small change in an actinide's spin doesn't show that the coupling matters little.", "The moments on uranium are the spins alone, without the orbital moment, which opposes the spin and is usually as large or larger. The real moments on uranium, and their order, may be quite different, or they may vanish.", "In our tests on UO₂, CeO₂ and CeF₃, the gap in r²SCAN+U was about 1 to 3 eV too narrow (against the measured gaps in Chen and Kaltsoyannis, J. Phys. Chem. C 126, 11426, 2022; Lukens et al., Chemical Science, 2023; and Itoh et al., Journal of Luminescence, 2009).", "With spin–orbit coupling a gap in r²SCAN+U is usually too narrow, so it needn't be nearer the real one than the gap without."], "caution": "Some of these results are doubtful; see the notes after them.", "values": {"magnetic_order": "antiferromagnetic", "kind_of_order_is_decided_in_this_method": false, "net_moment_μB_per_formula_unit": 0.0, "site_moments_μB": {"U": [1.95, -1.95], "Br2": [0.03, -0.03], "Br3": [0.04, -0.04]}, "with_spin_orbit": {"sizes_of_spin_moments_μB": {"U": 1.84}}, "without_it_on_the_same_k_points": {"sizes_of_spin_moments_μB": {"U": 1.95}}, "list_of_orders": [{"order": "spins opposed in 2/3 of the U–U pairs at 6.97 Å and 1/3 at 7.65 Å", "energy_meV_per_magnetic_atom": -0.4}, {"order": "the ground state's order (spins opposed in 2/3 of the U–U pairs at 6.97 Å and 2/3 at 7.65 Å)", "energy_meV_per_magnetic_atom": -0.3}, {"order": "parallel spins", "energy_meV_per_magnetic_atom": 0}, {"order": "spins opposed in none of the U–U pairs at 6.97 Å and all at 7.65 Å", "energy_meV_per_magnetic_atom": 0.3}]}, "structure": {"cell": {"a": 6.785, "b": 7.021, "c": 7.371, "alpha": 93.69, "beta": 112.77, "gamma": 118.13}, "sites": [["Hg", "1a", 0, 0, 0], ["U", "1g", 0, 0.5, 0.5], ["Br", "2i", 0.17, 0.9342, 0.76], ["Br", "2i", 0.1796, 0.7383, 0.2596], ["Br", "2i", 0.4697, 0.5754, 0.743]], "relaxed_in": "r²SCAN+U (U = 1 eV on uranium)", "starting_structure": "a calculated one from the Alexandria database"}, "ground_state": {"method": "r²SCAN+U", "program": "dft", "energy_above_hull_meV_per_atom": 49}, "notes_on_the_results": {"notes": ["By their coarse meshes of k-points, the list's energies can be several meV off.", "The crystal's relaxation began in space group R-3 with 8 atoms in the primitive cell, and didn't keep that symmetry.", "The magnetic order is undecided, since the orders that were compared may have ended in different structures or states. The values are for the one that ends lowest. Spins are opposed in all of the U–U pairs at 6.79 Å and in all at 7.02 Å. The spins form alternating (−1 1 1) layers, 4.9 Å apart. With its spins parallel, the net moment is 2.00 μB per formula unit, which counts the spin outside the spheres too.", "This is the lowest state found from 16 collinear starts. The list's distances and energies, per U, are from rougher runs with fewer k-points, on one structure from earlier in the search, far from the final one. With the two compared states relaxed and with the full k-points, this state lies 42 meV per U below parallel spins. The order that is lowest in the list ends 42 meV per U above this one.", "This order ends lower than in the list, after a relaxation that strains the crystal by up to 6.1% and shifts atoms by up to 0.17 Å.", "The spins lie far apart for so large a coupling. So the final difference probably comes from a distortion or a state that only one of the orders reached.", "The electrons with a U may settle in several states, and this is the lowest that a search found in this cell. The orbitals with a U have less symmetry than the starting structure, and the atoms were free to follow. An order of f orbitals can distort a crystal far more here than it really does."]}}